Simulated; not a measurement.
{"fragment": "CH2C(CH)O", "formula": "C3H3O", "face": "NiSi₂(111)", "about": "Part of a network of reactions for the thermal atomic layer deposition of NiSi2 on itself. The slab was cut from the crystal at rev-vdW-DF2's lattice (a = 5.437 Å), and is 10.9 Å thick, with its lowest 50% of atoms held and Si outermost. In rev-vdW-DF2 it had the lowest surface energy of 18 endings of 9 low-index faces that aren't polar, each in its smallest cell, at chemical potentials midway between those of the film's equilibria with its two neighbouring solids. In rev-vdW-DF2's tests of this slab with Cl, CO and an adatom, a finer k-mesh than the energies' moved an energy of adsorption by up to 0.02 eV (2.5%), a wider cell (where the site was the same) by 0.009 eV (1.1%), and more held layers by 0.01 eV (1.2%), where the percentages are of those energies' mean size.", "method": "Plane-wave PAW DFT. rev-vdW-DF2 made the structures and vibrations, from starts that learned potentials proposed, and r²SCAN+rVV10, optB88-vdW and RPBE are single points on those structures. optB88-vdW is close kin to rev-vdW-DF2, so their agreement shows little, and RPBE has no dispersion, so it binds large fragments too weakly. A star marks what is adsorbed. Each fragment is alone in its cell on a clean face, where a film that grows is crowded and rough. Energies are electronic, with no zero-point energy unless they say so. The slab is Ni36Si72, with its lowest 54 atoms held, in a cell of 1.15 nm² by 27.5 Å, with a dipole correction. Its k-mesh is 2×2 shifted for structures and 3×3 shifted for energies, which are extrapolated from a Gaussian smearing of 0.2 eV. Each energy had a search for lower electronic states. rev-vdW-DF2's also tested for a magnet, and the other methods have spin only where it found one. Free molecules and solids were relaxed in rev-vdW-DF2 too, in cells and meshes of their own, and each method has one cutoff for them and the slab. Atoms count as bonded within 1.22 times the sum of their covalent radii plus 0.1 Å, and hollows of different stacking aren't told apart. Wavenumbers are with the slab held still, so by the reduced mass the stretch of a bond to one of its atoms is too low, by up to about half where that atom is much the lighter.", "search": "The learned potential PET-MAD relaxed 112 starts, which were made by docking it at random sites. It then tried 64 changes to the lowest. Another learned potential relaxed 144 more starts. DFT relaxed 5 of the proposed structures.", "known_errors": ["Against 9 binding energies of H, O and small molecules on Ru, Rh and Ir, derived from measurements, the mean absolute error was 0.33 eV (29% of the mean size) in rev-vdW-DF2, 0.49 (43%) in r²SCAN+rVV10, 0.33 (29%) in optB88-vdW and 0.29 (25%) in RPBE. In rev-vdW-DF2, all of them were too strong. RPBE's error is mostly that of NH₃ and two alkanes, which it binds too weakly or not at all. In rev-vdW-DF2, 7 differences between them of over 0.2 eV (0.61 on average) were 25% off, and 100% had the right sign. So rev-vdW-DF2 missed our pass mark (0.2 eV and 25%, with differences under 50% off and 85% right in sign). Trends between faces are barely tested. No measured case had a halogen, a precursor or a large ligand, or was on Mo or a compound.", "A random 75 early fragments were searched again, about three times as hard and from another seed. In rev-vdW-DF2 that found a state over 0.1 eV lower (3% of a mean formation energy) in 6 of them, by at most 0.8 eV. The larger ones among them had had about 50 to 65 starts on PET-MAD, where later ones have 112."], "first_starts_that_became_something_else_on_PET-MAD": {"cyclo[C(O)CH2CH]*": 3, "CH2CCHO*": 1, "cyclo[C(CH2)CHO]*": 1}, "formation_energy_eV": {"reaction": "3 CH4(g) + H2O(g) → CH2C(CH)O* + 5.5 H2(g)", "rev-vdW-DF2": 3.16, "r²SCAN+rVV10": 3.43, "optB88-vdW": 3.1, "RPBE": 4.45, "range": "1.35 eV, 38% of their mean size (0.33 eV without RPBE)", "signs": "agree"}, "in_rev-vdW-DF2": {"bonded": "C to 1 Ni and 1 Si; C to 1 Si; O to 1 Si", "bonds_to_the_slab_Å": {"C1–Si(s)": [1.85], "C1–Ni(s)": [2.19], "C4–Si(s)": [1.94], "O7–Si(s)": [1.77]}, "own_bonds_Å": {"C1–H2": 1.1, "C1–C3": 1.4, "C3–C4": 1.49, "C4–H5": 1.1, "C4–H6": 1.1, "C3–O7": 1.37}, "bader_charge_e": -2.02, "bader_charges_e": {"C1": -0.81, "H2": 0.05, "C3": 0.49, "C4": -0.58, "H5": 0.06, "H6": 0.05, "O7": -1.28}, "work_function_eV": {"clean": 4.74, "with_it": 4.52}, "d_band_centre_of_the_bonded_atoms_when_clean_eV": -2.67, "largest_move_of_a_slab_atom_Å": 0.18, "poses_and_their_eV_above_it_on_the_structures_mesh": [["C to 1 Ni and 1 Si; C to 1 Si; O to 1 Si", 0.0], ["C to 1 Ni and 1 Si; C to 1 Si; O to 1 Si", 0.06], ["C to 1 Si (×2); O to 1 Si", 0.06], ["C to 1 Ni and 1 Si; O to 1 Si", 0.11]], "structure_Å": "C1 0.00 0.00 1.18; H2 -0.65 0.87 1.35; C3 1.32 0.29 1.55; C4 2.42 -0.69 1.80; H5 3.22 -0.25 2.40; H6 2.04 -1.61 2.27; O7 1.63 1.62 1.67; Ni(s) 0.98 0.10 -0.78; Si(s) -0.91 -1.14 0.03; Si(s) 3.01 -1.06 0.00; Si(s) 1.21 2.34 0.10"}, "run_times": ["a search for a fragment's poses with the learned potential PET-MAD (115 atoms): 635 s on 16 vCPUs (AMD EPYC).", "relaxations with a learned potential, and not DFT (115 atoms): 18 s on one shared H100.", "rev-vdW-DF2 relaxation of a slab, 6 runs (108 to 115 atoms): 33 to 146 s each on 16 vCPUs (AMD EPYC).", "rev-vdW-DF2 single point on a slab, with a search for lower electronic states, 3 runs (108 to 115 atoms): 26 to 305 s each on 16 vCPUs (AMD EPYC).", "r²SCAN+rVV10 single point on a slab, with a search for lower electronic states, 2 runs (108 to 115 atoms): 128 to 166 s each on 16 vCPUs (AMD EPYC).", "optB88-vdW single point on a slab, with a search for lower electronic states, 2 runs (108 to 115 atoms): 47 to 57 s each on 16 vCPUs (AMD EPYC).", "RPBE single point on a slab, with a search for lower electronic states, 2 runs (108 to 115 atoms): 45 to 105 s each on 16 vCPUs (AMD EPYC, Intel Xeon).", "rev-vdW-DF2 force constants of an adsorbate by finite differences in the DFT code, 2 runs (115 atoms): 384 to 1,318 s each on 16 vCPUs (AMD EPYC, Intel Xeon)."]}